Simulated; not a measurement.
{"formula": "Y2Cu3Al", "space_group": "Fmmm", "property": "electric field gradients and quadrupole couplings", "method": {"name": "r²SCAN", "program": "dft", "known_error": "In our tests on 74 crystals, 83 quadrupole couplings of various elements lay typically 10% from the measured ones, and within 25% four times in five, though small ones can be far off."}, "notes": ["The gradients are for atoms at rest. Vzz is the tensor's principal value of largest size. A coupling is the size of eQVzz/h, for the isotope's tabulated quadrupole moment Q (Stone, IAEA, INDC(NDS)-0833, 2021). A site's number counts its element's sites in the structure's order."], "caution": "Some of these results are doubtful; see the notes after them.", "structure": {"cell": {"a": 7.303, "b": 8.537, "c": 14.778}, "sites": [["Y", "8f", 0.25, 0.25, 0.25], ["Y", "8g", 0.2399, 0, 0], ["Cu", "8i", 0, 0, 0.1668], ["Cu", "16m", 0, 0.2484, 0.4169], ["Al", "8i", 0, 0, 0.3343]], "relaxed_in": "r²SCAN", "starting_structure": "a calculated one from the Alexandria database"}, "values": {"sites": {"Y1": {"Vzz_1e21_V_per_m2": -4.38, "asymmetry": 0.39}, "Y2": {"Vzz_1e21_V_per_m2": -4.47, "asymmetry": 0.7}, "Cu1": {"Vzz_1e21_V_per_m2": 4.46, "asymmetry": 0.01, "Vzz_axis": "along a", "isotope": "63Cu", "quadrupole_coupling_size_MHz": 23.7, "highest_NQR_line_MHz": 11.9}, "Cu2": {"Vzz_1e21_V_per_m2": 6.17, "asymmetry": 0.13, "Vzz_axis": "along a", "isotope": "63Cu", "quadrupole_coupling_size_MHz": 32.8, "highest_NQR_line_MHz": 16.5}, "Al": {"Vzz_1e21_V_per_m2": 2.82, "asymmetry": 0.21, "isotope": "27Al", "quadrupole_coupling_size_MHz": 9.99, "highest_NQR_line_MHz": 2.97}}}, "ground_state": {"method": "r²SCAN", "program": "dft", "energy_above_hull_meV_per_atom": 75, "magnetic_order": "none"}, "notes_on_the_results": {"notes": ["By Löwdin's projections, Cu1's d orbitals hold 9.71 electrons, and dxy + dx²−y² − (dxz + dyz)/2 − dz² is −0.02, with z along the axis of Vzz; Cu2's d orbitals hold 9.72 electrons, and dxy + dx²−y² − (dxz + dyz)/2 − dz² is −0.02, with z along the axis of Vzz. These counts move charge from anions to cations, so they compare only between sites with like neighbours, and to about 0.03 electron. A positive imbalance makes Vzz more positive, but uneven p orbitals, which aren't counted, often outweigh it.", "At Y1, Y2 and Al, a coarser mesh of k-points may change the gradient by up to a quarter, or by 0.04 × 10²¹ V/m² where it is small.", "The remaining notes are on the crystal's structure and ground state.", "Another structure of this formula, one from Alexandria in space group P6_3/mmc, lies 35 meV per atom below the crystal."]}, "run_times": {"this_property": ["r²SCAN single point with electric field gradients (12 atoms, 864 k-points): 14 s on 16 vCPUs (Intel Xeon).", "r²SCAN single point with electric field gradients (12 atoms, 384 k-points): 51 s on 4 vCPUs (Intel Xeon).", "r²SCAN single point (12 atoms, 384 k-points): 81 s on 4 vCPUs (Intel Xeon).", "Together these used 13 vCPU-minutes."]}}